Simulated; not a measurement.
{"formula": "Rb3Li3As2", "space_group": "R-3m", "property": "electric field gradients and quadrupole couplings", "method": {"name": "r²SCAN+rVV10", "program": "dft", "known_error": "In our tests on 74 crystals, 83 quadrupole couplings of various elements lay typically 10% from the measured ones, and within 25% four times in five, though small ones can be far off."}, "notes": ["The gradients are for atoms at rest. Vzz is the tensor's principal value of largest size. A coupling is the size of eQVzz/h, for the isotope's tabulated quadrupole moment Q (Stone, IAEA, INDC(NDS)-0833, 2021). A site's number counts its element's sites in the structure's order.", "The remaining notes are on the crystal's structure and ground state.", "The gap in r²SCAN+rVV10 is typically 20 to 30% too narrow, by our tests."], "values": {"sites": {"Rb1": {"Vzz_1e21_V_per_m2": -0.73, "asymmetry": 0.0, "isotope": "87Rb", "quadrupole_coupling_size_MHz": 2.34, "highest_NQR_line_MHz": 1.17}, "Rb2": {"Vzz_1e21_V_per_m2": 1.08, "asymmetry": 0.0, "isotope": "87Rb", "quadrupole_coupling_size_MHz": 3.5, "highest_NQR_line_MHz": 1.75}, "Li": {"Vzz_1e21_V_per_m2": -0.44, "asymmetry": 0.07, "isotope": "7Li", "quadrupole_coupling_size_MHz": 0.427, "highest_NQR_line_MHz": 0.214}, "As": {"Vzz_1e21_V_per_m2": -0.9, "asymmetry": 0.0, "Vzz_axis": "along c", "isotope": "75As", "quadrupole_coupling_size_MHz": 6.77, "highest_NQR_line_MHz": 3.38}}}, "structure": {"cell": {"a": 6.158, "c": 22.237}, "sites": [["Rb", "3a", 0, 0, 0], ["Rb", "6c", 0, 0, 0.3989], ["Li", "9d", 0.5, 0, 0.5], ["As", "6c", 0, 0, 0.2438]], "relaxed_in": "r²SCAN+rVV10", "starting_structure": "a calculated one, made by putting other elements into a structure from the Materials Project or the Crystallography Open Database and relaxing it with the learned potential PET-OMat"}, "ground_state": {"method": "r²SCAN+rVV10", "program": "dft", "energy_above_hull_meV_per_atom": 30, "magnetic_order": "none"}, "notes_on_the_results": {"notes": ["By Löwdin's projections, As's p orbital along the axis of Vzz holds 1.60 electrons, and the two across it 1.61 each on average. These counts move charge from anions to cations, so they compare only between sites with like neighbours, and to about 0.03 electron. In our tests an imbalance of under 0.2 electron followed the gradient poorly."]}, "run_times": {"this_property": ["r²SCAN+rVV10 single point with electric field gradients (8 atoms, 196 k-points): 24 s on 4 vCPUs (Intel Xeon).", "r²SCAN+rVV10 single point (8 atoms, 196 k-points): 26 s on 4 vCPUs (Intel Xeon).", "Together these used 3.3 vCPU-minutes."]}}